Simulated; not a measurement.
{"formula": "Fr2KTmCl6", "space_group": "Fm-3m", "property": "relaxed structure and formation energy", "method": {"name": "r²SCAN+rVV10", "program": "our DFT code", "known_error": "On compounds with a large volume per atom in our tests, it missed measured formation enthalpies by 0.06 eV per atom and volumes by 1.7% on average."}, "notes": ["DFT took every step of the relaxation. No distortion of lower symmetry was looked for, except any that an order of spins or orbitals brings, so the crystal may be unstable against one.", "The values with spin–orbit coupling rest on a further run, with no atom moved. All the others leave it out.", "The hull is built from a list of measured and predicted phases of these elements, in the same method. Most of those were relaxed by a learned potential and then loosely by DFT, which in a few left the potential's cell as it was.", "Our list of phases has no other structure of this formula, so none was compared.", "Nearly all the compounds of Fr from which the hull is built are copies of like elements' compounds, so a missing competing phase is likelier than usual.", "Tm is calculated as trivalent, with its 4f electrons held in the core, so their moment and levels are left out. Its PAW file is pslibrary's, regenerated with an added f projector that was set by agreement with VASP.", "Holding 4f in the core leaves false steps in formation energy from one lanthanide to the next. The energy above the hull mostly cancels these steps. A frozen 4f shell overstates the lanthanides' contraction. In our r²SCAN tests against measured cells, insulators' volumes were typically 2% too large with Pr or Nd and 1 to 2% too small with Dy to Tm, against 0.5% too large with Y, La or Lu. Tm's empty 4f level may really lie below the conduction band, and narrow the gap.", "Francium has no stable isotope, so this crystal is radioactive.", "The gap in r²SCAN+rVV10 is usually too narrow, unless a real 4f level lies inside it.", "Its values with spin–orbit coupling are our DFT code's without it, plus the changes that VASP finds in r²SCAN, since our DFT code can't add it with our PAW files that hold 4f electrons in the core."], "values": {"formation_energy_eV_per_atom": -2.538, "energy_above_hull_meV_per_atom": 0, "band_gap_eV": 5.73, "gap_is_direct": true, "least_direct_gap_eV": 5.73, "density_g_per_cm3": 4.29, "volume_Å3_per_atom": 33.55, "magnetic_order_without_4f_moments": "none", "formation_energy_with_spin_orbit_eV_per_atom": -2.533, "band_gap_with_spin_orbit_eV": 5.7, "least_direct_gap_with_spin_orbit_eV": 5.7, "dimensions_of_bonding": 3, "is_polar": false, "nearest_neighbours_Å": {"Tm–Cl": 2.58, "K–Cl": 2.94, "Fr–Cl": 3.9}, "neighbours": {"Fr": "12 Cl at 3.90 Å [FrCl₁₂ cuboctahedron]", "K": "6 Cl at 2.94 Å [KCl₆ octahedron]", "Tm": "6 Cl at 2.58 Å [TmCl₆ octahedron]", "Cl": "1 Tm at 2.58 Å, 1 K at 2.94 Å and 4 Fr at 3.90 Å"}, "lowest_mixture_of_other_formulas": [{"formula": "Fr2TmCl5", "space_group": "Pnma", "share_of_atoms": 0.8, "formation_energy_eV_per_atom": -2.582, "structure_is_by_analogy": true}, {"formula": "KCl", "space_group": "Fm-3m", "share_of_atoms": 0.2, "formation_energy_eV_per_atom": -2.288, "structure_is_from": "the Materials Project"}], "energy_above_that_mixture_meV_per_atom": -15}, "structure": {"cell": {"a": 11.03}, "sites": [["Fr", "8c", 0.25, 0.25, 0.25], ["K", "4a", 0, 0, 0], ["Tm", "4b", 0.5, 0.5, 0.5], ["Cl", "24e", 0.2665, 0, 0]], "relaxed_in": "r²SCAN+rVV10", "before_relaxation": {"source": "a guess, made by putting other elements into another crystal's structure, with its cell estimated from like compounds, by learned potentials and a fit to DFT's volumes", "space_group": "Fm-3m", "cell": {"a": 11.233}, "sites": [["Fr", "8c", 0.25, 0.25, 0.25], ["K", "4a", 0, 0, 0], ["Tm", "4b", 0.5, 0.5, 0.5], ["Cl", "24e", 0.2687, 0, 0]]}}, "notes_on_the_results": {"notes": ["The formation energy is relative to bcc Fr (a calculated form, as the solid has never been made), bcc K, hcp Tm (taken without spin, though weak 5d moments would lower that metal by about 25 meV per atom in r²SCAN with 4f frozen) and Cl₂ molecules.", "The relaxed crystal is itself among the listed phases, one built by analogy with a form of Cs₂KLuCl₆.", "No moments survive from a start with parallel spins.", "The band gap is direct, at Γ.", "In VASP's r²SCAN, the gap with spin–orbit coupling is 5.81 eV, against 5.84 eV without it."]}, "run_times": {"relaxation_and_ground_state": ["Our DFT code, r²SCAN+rVV10 single point, 2 runs (10 atoms): 26 s (5×5×5 k-mesh) and 49 s (3×3×3 k-mesh, spin-polarised) on 4 vCPUs (Intel Xeon).", "Our DFT code, r²SCAN+rVV10 relaxation (10 atoms, 3×3×3 k-mesh, 8 steps): 2.2 min on 4 vCPUs (Intel Xeon).", "Our DFT code, r²SCAN+rVV10 single point with band energies, 2 runs (10 atoms, 3×3×3 k-mesh): 18 s (bands at 2 k-points) and 36 s (bands at 20 k-points) on 4 vCPUs (Intel Xeon)."]}}